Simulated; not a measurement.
{"material": "amorphous SiO₂/largely crystalline HfO₂ with an oxide layer of 50% Be and 50% La, at 3.6×10¹⁴ cations/cm²", "family": "thinner and thicker dipole layers between amorphous silica and largely crystalline hafnia", "design": {"dopant": "La", "codopant": "Be", "share": 50, "cations": 4}, "added_cations_1e14_per_cm2": {"Be": 1.81, "La": 1.81}, "method": "Learned potentials made this structure. NEP89 quenched the two films, and PET-MAD relaxed them, and then, with every mass set to 25 u, melted the middle of the stack at 5000 K, held it at 3200 K for 4.5 ps, cooled it to 1400 K in 9 ps and then to 100 K, and relaxed it. r²SCAN at 500 eV (PAW, Γ point, dipole correction) then relaxed it for up to 12 steps, towards 0.12 eV/Å. Atoms tagged 0 stayed where the potentials put them, and those tagged 2 moved as one body. The undoped stacks' and crystalline oxides' values were calculated beforehand in the DFT code, with the same PAW files. A threshold shift is the vacuum step of a blank, which is the same stack with a layer of HfO₂, less this stack's. The blank's layer has as many cations as this one. What HSE06 adds to the blank is taken from a blank with eight. No cell was tested for whether bonds still join the silica to the hafnia.", "check_against_measurements": "At this dose the method failed its check. With La, Al and Y, mean shifts from the blank were 0.165 V off, where predicting no shift gives 0.166, though the three came out in the measured order. From the stack with no layer, which wasn't the check's zero, they were 0.05 V off. The measured values were interpolated or scaled from other doses, and the other elements and quantities are unchecked at this one. No measured shift was compared for Be. Measured with La alone, in other stacks: −55 mV for each 10¹⁴/cm² (Suarez-Segovia et al., IEEE Electron Device Letters), and −0.35 V from a cap of unknown dose (Sato et al., VLSI Symposium 2008).", "limits": "There is no silicon channel, gate metal or fixed charge, and the layer was put at the interface by hand. The potentials have no explicit long-range electrostatics. PET-MAD's energies favour large dipoles more than r²SCAN's do, so it probably exaggerates differences between layers. The slab's free faces can set its gap. The melt's height is fixed by an assumed volume for each oxide, which the added thickness mostly repeats.", "note": "This is one small glass. Its step scatters from glass to glass by 0.6 to 1.2 V, depending on the layer, so only the mean of many is a prediction. A state's shares are as the DFT code divides it among the atoms, and another division would give other shares.", "zero_of_the_shifts": "The blank only adds HfO₂ to HfO₂, which should shift nothing, yet its vacuum step lies 0.21 ± 0.05 V from that of the stack with no layer, for an unknown cause. So the zero of these shifts is unsure by about that much, and those from the blank were mostly more negative than the measured ones.", "threshold_shift_of_all_cells_V": {"mean": -0.301, "standard_error": 0.077, "cells": 127, "mean_from_the_stack_with_no_layer": -0.089}, "r2SCAN": {"vacuum_step_hafnia_less_silica_eV": -1.504, "slab_gap_eV": 2.96, "highest_filled_state_shares": {"Si": 0.0, "O": 0.94, "Hf": 0.03, "La": 0.02, "Be": 0.01}, "lowest_empty_state_shares": {"Si": 0.01, "O": 0.38, "Hf": 0.61, "La": 0.0, "Be": 0.0}, "threshold_shift_V": -0.665, "largest_force_left_eV_per_angstrom": 0.244, "dopants": {"Be": {"effective_coordination_number": 3.94, "oxygen_bond_angstrom": 1.631, "share_of_its_oxygens_on_Si": 0.5, "share_of_its_oxygens_on_Hf": 0.5}, "La": {"effective_coordination_number": 4.01, "oxygen_bond_angstrom": 2.353, "share_of_its_oxygens_on_Si": 0.38, "share_of_its_oxygens_on_Hf": 0.62}}, "Si_O_Si_bridges": 40, "oxygens_on_one_Si": 16, "O_O_bonds": 0}, "structure_from_the_learned_potentials": {"cell_angstrom": [10.5, 10.5, 28.0], "elements": "Si Si O O Si O Si O Si Si O O O O O O Si O O Si O O Si O O O O O Si O O O O Si O O Si Si O O Si O Si Si O O Si Si O O O O O O Si O O O O O O O Si O O Si O Si Si O O Si O O O O O O Hf O Hf O O O Hf O O O O O O O Hf O O Hf O O O Hf O Hf Hf Hf Hf O Hf O Hf Hf O Hf O O O O O Hf O O Hf Hf O O Hf Hf O O O O O O O O O Hf Hf O O O Hf O Hf Hf La O La O Be O Be O O", "tags": "010100001110000111011110010011111110011000011100010101100011100111101110222111122111211111221222111121221221211221212112212121111211122211211112111111111", "positions_angstrom": [[4.026, 0.804, 6.253], [9.318, 1.312, 18.511], [7.85, 9.579, 5.407], [6.762, 7.453, 9.936], [6.425, 9.243, 6.164], [7.815, 1.216, 8.62], [9.622, 6.257, 6.082], [5.628, 2.714, 8.9], [5.322, 10.414, 11.881], [2.537, 2.653, 10.899], [0.555, 5.934, 12.263], [0.784, 2.546, 5.562], [5.471, 4.987, 5.613], [0.204, 5.222, 5.382], [9.85, 6.064, 7.701], [4.28, 6.996, 9.188], [6.765, 1.866, 9.73], [2.018, 9.77, 9.451], [6.724, 6.075, 7.674], [5.876, 6.462, 9.08], [10.234, 4.724, 9.925], [3.107, 1.76, 12.099], [0.146, 4.573, 11.514], [9.876, 7.841, 5.735], [8.093, 5.905, 5.572], [3.897, 9.784, 11.406], [2.8, 4.302, 5.501], [1.184, 4.244, 7.574], [7.478, 8.437, 10.992], [7.804, 2.628, 10.712], [1.759, 6.153, 9.102], [3.628, 3.636, 10.269], [7.502, 2.254, 13.29], [4.728, 3.974, 9.187], [5.74, 5.047, 9.834], [3.598, 0.368, 7.786], [8.024, 10.09, 8.53], [2.954, 6.62, 10.1], [6.373, 9.183, 11.935], [4.524, 2.376, 6.097], [1.084, 0.961, 5.865], [5.212, 10.276, 5.78], [9.383, 9.387, 5.976], [0.172, 0.201, 12.979], [9.689, 1.25, 16.91], [2.046, 1.816, 9.599], [1.238, 4.073, 5.963], [2.177, 0.593, 8.575], [4.113, 4.438, 7.754], [5.04, 8.129, 16.23], [6.049, 7.687, 5.766], [3.147, 5.825, 11.498], [2.629, 0.649, 5.384], [5.874, 0.9, 10.708], [8.578, 2.428, 12.124], [6.734, 9.429, 7.767], [9.28, 9.691, 7.582], [1.032, 0.646, 7.453], [9.432, 3.813, 12.332], [1.332, 3.48, 11.537], [2.167, 7.865, 10.953], [10.432, 10.447, 5.284], [4.257, 4.004, 6.196], [0.865, 1.184, 14.092], [9.434, 6.231, 17.012], [2.38, 9.472, 10.981], [1.311, 10.175, 11.95], [0.467, 5.274, 8.594], [6.838, 5.053, 16.26], [8.213, 9.538, 10.029], [5.201, 0.504, 13.43], [6.55, 6.152, 6.08], [5.473, 9.817, 21.905], [7.939, 8.398, 20.562], [2.923, 9.941, 22.018], [9.998, 8.985, 16.543], [10.35, 9.33, 13.826], [0.048, 1.149, 19.759], [5.219, 10.045, 15.413], [10.446, 9.968, 22.061], [9.775, 1.394, 21.708], [1.897, 1.53, 16.665], [0.076, 8.581, 19.963], [4.624, 3.236, 13.827], [9.542, 4.732, 21.575], [6.871, 0.885, 15.841], [5.252, 4.594, 16.215], [0.557, 6.756, 14.943], [5.392, 4.951, 19.921], [0.212, 4.544, 19.9], [3.034, 6.598, 21.946], [7.963, 4.546, 20.391], [3.449, 1.172, 17.78], [0.538, 3.057, 21.854], [8.408, 6.424, 22.036], [6.694, 10.002, 20.335], [8.465, 7.658, 11.955], [3.366, 3.021, 18.567], [2.326, 7.842, 16.521], [3.147, 1.669, 14.083], [5.502, 1.342, 20.099], [3.764, 8.446, 17.886], [4.178, 8.28, 21.456], [1.868, 3.053, 20.329], [9.07, 4.704, 18.4], [2.69, 8.307, 20.042], [1.579, 10.004, 20.412], [8.713, 2.73, 18.846], [4.23, 1.094, 21.709], [9.48, 7.87, 18.181], [7.581, 8.336, 17.475], [9.6, 8.073, 21.613], [0.348, 6.484, 21.917], [3.907, 6.592, 18.506], [2.768, 4.845, 20.101], [7.143, 9.006, 15.085], [5.755, 1.784, 22.716], [4.253, 4.765, 18.026], [2.03, 3.352, 14.61], [8.625, 3.004, 22.417], [6.904, 6.372, 20.518], [0.572, 2.49, 15.773], [8.013, 0.914, 20.987], [8.306, 0.021, 18.581], [4.297, 4.981, 21.61], [6.264, 2.499, 14.765], [8.869, 6.467, 19.499], [4.828, 10.232, 17.481], [7.119, 5.089, 17.857], [3.454, 3.058, 21.779], [2.596, 7.385, 13.541], [0.919, 6.799, 18.493], [2.39, 10.028, 18.412], [5.526, 6.81, 21.892], [2.708, 1.189, 20.187], [1.661, 6.508, 20.347], [8.28, 10.014, 16.476], [5.311, 8.522, 19.711], [5.986, 4.337, 22.396], [0.132, 4.032, 17.007], [1.691, 8.567, 14.786], [3.143, 10.059, 14.776], [1.047, 5.994, 16.684], [6.815, 2.851, 21.477], [3.518, 5.162, 14.317], [7.588, 3.832, 15.52], [8.974, 7.23, 14.027], [2.774, 5.026, 16.616], [6.634, 7.827, 16.15], [4.43, 1.594, 15.808], [1.98, 6.715, 12.22], [9.531, 1.069, 12.21], [7.04, 6.438, 15.47]]}, "structure_after_r2SCAN": {"cell_angstrom": [10.5, 10.5, 28.0], "elements": "Si Si O O Si O Si O Si Si O O O O O O Si O O Si O O Si O O O O O Si O O O O Si O O Si Si O O Si O Si Si O O Si Si O O O O O O Si O O O O O O O Si O O Si O Si Si O O Si O O O O O O Hf O Hf O O O Hf O O O O O O O Hf O O Hf O O O Hf O Hf Hf Hf Hf O Hf O Hf Hf O Hf O O O O O Hf O O Hf Hf O O Hf Hf O O O O O O O O O Hf Hf O O O Hf O Hf Hf La O La O Be O Be O O", "tags": "010100001110000111011110010011111110011000011100010101100011100111101110222111122111211111221222111121221221211221212112212121111211122211211112111111111", "positions_angstrom": [[4.026, 0.804, 6.253], [9.55, 1.341, 18.03], [7.85, 9.579, 5.407], [6.804, 7.442, 9.867], [6.425, 9.243, 6.164], [7.815, 1.216, 8.62], [9.622, 6.257, 6.082], [5.628, 2.714, 8.9], [5.328, 10.345, 11.764], [2.559, 2.66, 10.837], [0.605, 5.97, 12.184], [0.784, 2.546, 5.562], [5.471, 4.987, 5.613], [0.204, 5.222, 5.382], [9.85, 6.064, 7.701], [4.293, 7.011, 9.157], [6.758, 1.861, 9.708], [1.895, 9.888, 9.569], [6.724, 6.075, 7.674], [5.883, 6.462, 9.055], [10.2, 4.733, 9.895], [3.124, 1.721, 11.998], [0.191, 4.605, 11.446], [9.876, 7.841, 5.735], [8.093, 5.905, 5.572], [3.86, 9.754, 11.372], [2.8, 4.302, 5.501], [1.184, 4.244, 7.574], [7.503, 8.42, 10.922], [7.698, 2.69, 10.739], [1.784, 6.1, 9.111], [3.661, 3.688, 10.298], [7.698, 2.424, 13.386], [4.742, 3.98, 9.182], [5.741, 5.064, 9.834], [3.598, 0.368, 7.786], [8.024, 10.09, 8.53], [2.975, 6.631, 10.063], [6.332, 9.078, 11.835], [4.524, 2.376, 6.097], [1.084, 0.961, 5.865], [5.212, 10.276, 5.78], [9.383, 9.387, 5.976], [0.077, 0.335, 12.904], [10.046, 1.328, 16.459], [2.098, 1.904, 9.488], [1.238, 4.073, 5.963], [2.177, 0.593, 8.575], [4.113, 4.438, 7.754], [5.282, 8.2, 15.936], [6.049, 7.687, 5.766], [3.215, 5.889, 11.492], [2.629, 0.649, 5.384], [5.882, 0.803, 10.581], [8.592, 2.541, 12.077], [6.734, 9.429, 7.767], [9.28, 9.691, 7.582], [1.032, 0.646, 7.453], [9.446, 3.934, 12.279], [1.342, 3.494, 11.447], [2.136, 7.858, 10.85], [10.432, 10.447, 5.284], [4.257, 4.004, 6.196], [0.922, 1.337, 13.841], [9.639, 6.294, 16.619], [2.327, 9.454, 11.042], [1.226, 9.915, 12.157], [0.467, 5.274, 8.594], [7.062, 5.238, 16.226], [8.23, 9.562, 10.026], [5.299, 0.51, 13.254], [6.55, 6.152, 6.08], [5.669, 9.847, 21.458], [8.134, 8.428, 20.115], [3.119, 9.971, 21.571], [10.522, 9.038, 16.348], [9.926, 9.746, 13.934], [0.26, 1.239, 19.314], [5.528, 10.116, 15.185], [10.642, 9.998, 21.614], [9.97, 1.424, 21.261], [2.321, 1.67, 16.083], [0.313, 8.63, 19.549], [4.962, 3.271, 13.73], [9.737, 4.761, 21.128], [7.214, 0.897, 15.639], [5.61, 4.449, 16.165], [0.633, 7.024, 14.639], [5.566, 4.869, 19.496], [0.414, 4.513, 19.444], [3.23, 6.628, 21.499], [8.158, 4.576, 19.944], [3.654, 1.169, 17.465], [0.734, 3.087, 21.408], [8.603, 6.454, 21.589], [6.89, 10.032, 19.888], [8.563, 7.648, 11.801], [3.36, 3.054, 18.133], [2.577, 7.872, 16.176], [3.45, 1.776, 13.989], [5.698, 1.372, 19.652], [3.984, 8.482, 17.535], [4.374, 8.31, 21.009], [2.063, 3.083, 19.882], [9.324, 4.753, 17.998], [2.886, 8.337, 19.595], [1.775, 10.034, 19.965], [8.882, 2.753, 18.334], [4.425, 1.124, 21.262], [9.666, 7.968, 17.82], [7.93, 8.41, 16.884], [9.796, 8.103, 21.166], [0.543, 6.514, 21.47], [4.074, 6.635, 18.196], [2.964, 4.875, 19.654], [7.304, 9.039, 14.642], [5.951, 1.814, 22.27], [4.284, 4.793, 17.714], [2.286, 3.515, 14.198], [8.821, 3.034, 21.97], [7.1, 6.402, 20.071], [0.862, 2.657, 15.412], [8.209, 0.944, 20.54], [8.668, -0.021, 18.083], [4.493, 5.011, 21.163], [6.537, 2.688, 14.94], [9.307, 6.501, 19.226], [5.084, 10.266, 17.273], [7.341, 5.651, 17.76], [3.65, 3.088, 21.332], [2.671, 7.575, 13.383], [1.154, 6.821, 18.074], [2.538, 10.067, 17.96], [5.722, 6.84, 21.445], [2.904, 1.219, 19.74], [1.857, 6.538, 19.9], [8.749, 10.016, 15.785], [5.539, 8.508, 19.296], [6.182, 4.367, 21.95], [0.44, 4.159, 16.663], [1.792, 8.805, 14.655], [3.352, 10.164, 14.696], [1.269, 6.114, 16.27], [7.011, 2.881, 21.03], [3.84, 5.269, 13.851], [8.009, 3.988, 15.766], [9.073, 6.953, 13.778], [3.048, 5.175, 16.14], [6.85, 7.914, 15.74], [4.812, 1.663, 15.672], [1.995, 6.816, 12.175], [9.571, 1.209, 11.979], [7.067, 6.429, 15.14]]}, "run_times": ["melt and quench of 2 cells with the learned potential PET-MAD, 64 runs (153 atoms): 1,815 to 4,744 s each on 4 vCPUs (AMD EPYC, Intel Xeon).", "r²SCAN relaxation, 127 runs (153 atoms): 96 to 649 s each on 16 vCPUs (AMD EPYC, Intel Xeon).", "HSE06 single point, 4 runs (153 atoms): 370 to 755 s each on 16 vCPUs (AMD EPYC, Intel Xeon)."]}